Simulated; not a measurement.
{"formula": "Ca2Zn3Ga5", "space_group": "P-4m2", "property": "relaxed structure and formation energy", "method": {"name": "r²SCAN", "program": "dft", "known_error": "On alloys and other crystals with few anions or none in our tests, it missed measured formation enthalpies by 0.05 eV per atom and volumes by 1.5% on average. Its competing phases and elements may have used any of our builds. Put on one zero, their energies agreed within 0.13 meV per atom in nine of ten, but about one magnetic run in fifty ended in another state."}, "notes": ["A learned potential took the relaxation's first steps, and DFT finished it. No distortion of lower symmetry was looked for, except any that an order of spins or orbitals brings, so the crystal may be unstable against one.", "The hull is built from a list of measured and predicted phases of these elements, in the same method. Most of those were relaxed by a learned potential and then loosely by DFT, which in a few left the potential's cell as it was.", "The states at the Fermi level are averaged over about 0.1 eV.", "A label such as Zn1 counts that element's sites, in the structure's order.", "The formation energy is relative to fcc Ca, hcp Zn and α-Ga."], "values": {"formation_energy_eV_per_atom": -0.391, "energy_above_hull_meV_per_atom": 33, "cohesive_energy_eV_per_atom": 2.67, "band_gap_eV": 0.0, "states_at_fermi_level_per_eV_per_atom": 0.3, "unenhanced_sommerfeld_coefficient_mJ_per_K2_per_mol_of_atoms": 0.7, "density_g_per_cm3": 5.46, "volume_Å3_per_atom": 19.0, "magnetic_order": "none", "dimensions_of_bonding": 3, "is_polar": false, "nearest_neighbours_Å": {"Zn–Ga": 2.45, "Zn–Zn": 2.55, "Ga–Ga": 2.61, "Ca–Zn": 3.17}, "neighbours": {"Ca": "6 Zn (4 at 3.17 and 2 at 3.40 Å) and 10 Ga (4 at 3.19, 2 at 3.40 and 4 at 3.51 Å)", "Zn1": "4 Zn at 2.55 Å, 4 Ga at 2.93 Å and 4 Ca at 3.40 Å [distorted cuboctahedron]", "Zn2": "3 Ga (1 at 2.45 and 2 at 2.55 Å), 2 Zn at 2.55 Å and 4 Ca at 3.17 Å", "Ga1": "8 Zn (4 at 2.55 and 4 at 2.93 Å) and 4 Ca at 3.40 Å [distorted cuboctahedron]", "Ga2 and Ga3": "8 Ga (4 at 2.61 and 4 at 2.93 Å) and 4 Ca at 3.51 Å [distorted cuboctahedron]", "Ga4": "1 Zn at 2.45 Å, 4 Ga at 2.61 Å and 4 Ca at 3.19 Å"}, "lowest_mixture_of_other_formulas": [{"formula": "CaZnGa3", "space_group": "I-4m2", "share_of_atoms": 0.5, "formation_energy_eV_per_atom": -0.438, "structure_is_from": "Alexandria"}, {"formula": "CaZn2Ga2", "space_group": "I4/mmm", "share_of_atoms": 0.5, "formation_energy_eV_per_atom": -0.409, "structure_is_from": "Alexandria"}], "energy_above_that_mixture_meV_per_atom": 33}, "structure": {"cell": {"a": 4.15, "c": 11.032}, "sites": [["Ca", "2g", 0, 0.5, 0.2436], ["Zn", "1a", 0, 0, 0], ["Zn", "2g", 0, 0.5, 0.8658], ["Ga", "1b", 0.5, 0.5, 0], ["Ga", "1c", 0.5, 0.5, 0.5], ["Ga", "1d", 0, 0, 0.5], ["Ga", "2g", 0, 0.5, 0.6437]], "relaxed_in": "r²SCAN", "before_relaxation": {"source": "a calculated one from the Alexandria database", "space_group": "P-4m2", "cell": {"a": 4.251, "c": 10.985}, "sites": [["Ca", "2g", 0, 0.5, 0.2461], ["Zn", "1a", 0, 0, 0], ["Zn", "2g", 0, 0.5, 0.867], ["Ga", "1b", 0.5, 0.5, 0], ["Ga", "1c", 0.5, 0.5, 0.5], ["Ga", "1d", 0, 0, 0.5], ["Ga", "2g", 0, 0.5, 0.6424]]}}, "notes_on_the_results": {"notes": ["Another structure of this formula, one from Alexandria in space group Ibam, lies 24 meV per atom below the crystal. That structure has a formation energy of −0.415 eV per atom and 18.9 Å³ per atom, and is listed with 20 atoms in its primitive cell. On its own mesh of k-points, that structure's gap is zero in r²SCAN.", "No lower state came from starting with parallel spins."]}, "run_times": {"relaxation_and_ground_state": ["The learned potential PET-MAD, first guess at the structure, which DFT may not use (10 atoms): 10 s on 4 vCPUs (Intel Xeon).", "r²SCAN single point, 5 runs (10 atoms): from 12 s (196 k-points, light settings) to 34 s (196 k-points, spin-polarised, light settings) on 4 vCPUs (Intel Xeon), summing to 1.7 min.", "r²SCAN relaxation (10 atoms, 196 k-points, 6 steps): 37 s on 4 vCPUs (Intel Xeon).", "r²SCAN single point with band energies (10 atoms, 256 k-points, bands at 115 k-points): 16 s on 16 vCPUs (Intel Xeon).", "Together these used 14 vCPU-minutes."]}}